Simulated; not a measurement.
{"formula": "Ga2TeSe4", "space_group": "I4/m", "property": "point defect", "of": {"defect": "Te vacancy"}, "method": {"name": "HSE06 supercell at one k-point, with the atoms held where r²SCAN+rVV10 left them after a search in PBEsol, and corrected for its size", "program": "VASP 6.6.1, with our DFT code for the band gap and the permittivities, and pydefect 0.10.1 for the correction", "known_error": "Seven anion vacancies' levels were 0.5 eV from measured ones on average."}, "notes": ["Charges from +2 to −2 were calculated, in a supercell of 56 atoms whose images lie 12.4 Å apart. There, at one mean-value k-point, away from Γ, VASP relaxed 17 defect structures with PBEsol, and then, with r²SCAN+rVV10, the best at each charge that the defect held. A relaxation stops, often at its first step in the second functional, once it is predicted to gain under 4 meV more in the first or 8 meV in the second, and that gain is counted. One that runs out of steps may have up to 50 meV left. The size correction (after Kumagai and Oba) uses a static permittivity of 10 to 23 by axis.", "VASP then ran HSE06 on three of the defect's structures and on the perfect cell, with the atoms held. Those are the states that were stable in r²SCAN or might become so, and the hybrid hasn't tested any other charge. The valence-band top is the perfect cell's highest level, moved by r²SCAN's step from its k-point to the true top, and the gap of 2.2 eV is HSE06's by our DFT code. These values leave out spin–orbit coupling, which hardly changes the ground state's gap.", "Only the nearest neighbours are listed, so longer bonds may be left out.", "The remaining notes are on the crystal's structure and ground state.", "The gap in r²SCAN+rVV10 is typically 20 to 30% too narrow, by our tests."], "caution": "Some of these results are doubtful; see the notes after them.", "values": {"host_band_gap_eV": 2.2, "stable_charges": null, "transition_levels": [{"charges": "0/-2", "above_valence_band_eV": null, "below_conduction_band_eV": null}]}, "structure": {"cell": {"a": 7.509, "c": 6.402}, "sites": [["Ga", "4d", 0, 0.5, 0.25], ["Te", "2a", 0, 0, 0], ["Se", "8h", 0.1769, 0.3329, 0]], "relaxed_in": "r²SCAN+rVV10", "starting_structure": "a calculated one, made by putting other elements into a structure from the Materials Project or the Crystallography Open Database and relaxing it with the learned potential PET-OMat"}, "ground_state": {"method": "r²SCAN+rVV10", "program": "our DFT code", "energy_above_hull_meV_per_atom": 0, "magnetic_order": "none"}, "notes_on_the_results": {"notes": ["The study in r²SCAN has these doubts. A separate search, for the crystal's doping limits, found this defect lower, with a formation energy at the valence-band top of 2.20 eV at a charge of −1. So which charges are stable isn't settled, nor is any level or energy that this undercuts. Whether a charge more positive than −1 is stable isn't known, since that turns on an energy that this method can't give. The hybrid ran only on its structures, so a level beside a charge of 0, −1 and −2 isn't settled here either.", "A charge of +1 isn't counted, since its last carriers may belong to the host, and stay near the defect only in so small a cell. But it may be a real state of the defect.", "As the Fermi level rises through the gap, the defect's charge seems to go from +1 to 0, then −2. (+1/0) isn't settled, and came out 0.06 eV above the valence-band top and 2.14 eV below the conduction-band bottom. (0/−2) isn't settled: at a charge of −1, its hole might trap itself in so polar a crystal, and no distortion that would trap it was calculated. Whatever that state's energy, the charges 0 and −2 cross 0.59 eV above the valence-band top and 1.61 eV below the conduction-band bottom. The charge of 0 may not be stable at all, since the state at a charge of −1 may lie lower.", "Counting from the valence-band top, the study from r²SCAN+rVV10's energies, in the same gap, has (0/−2) unsettled at 0.43 eV. Not all of that study's levels are settled.", "At a charge of 0, one Se atom nearby moves 1.7 Å towards the site, and then has 1 Se at 2.46 Å and 2 Ga at 2.57 Å. At a charge of +1, with one unpaired electron and 44% of the atoms' spin on one Te, one Se atom nearby moves 1.6 Å towards the site, and then has 1 Se at 2.45 Å and 2 Ga at 2.57 Å. At a charge of −2, its 4 nearest Se (at first 2.83 Å away) move by under 0.05 Å on average."]}, "run_times": {"this_property": ["Our DFT code, r²SCAN single point, 2 runs (7 atoms): 6 s (45 k-points) and 11 s (6×6×6 k-mesh) on 4 vCPUs (AMD EPYC).", "Our DFT code, r²SCAN single point with band energies, 3 runs (7 atoms, 45 k-points): from 6 s to 9 s (both of those: bands at 45 k-points) on 4 vCPUs (AMD EPYC), summing to 24 s.", "Our DFT code, HSE06 single point with band energies (7 atoms, 45 k-points, bands at 8 k-points): 3.1 min on 16 vCPUs (Intel Xeon).", "Our DFT code, r²SCAN single point with band energies (7 atoms, 108 k-points, bands at 4 k-points): 7 s on 4 vCPUs (Intel Xeon).", "Our DFT code, r²SCAN DFPT Γ-point phonons, permittivity and Born charges with their ground state (7 atoms, 96 k-points, further k-points of its own for the field's response): 39 s on 16 vCPUs (Intel Xeon).", "pydefect, finite-size charge corrections, 20 runs: 2 to 3 s each on 4 vCPUs (AMD EPYC), summing to 45 s.", "Its runs, timed or not, include those on the perfect crystal, and the semilocal search for the defect's structures."]}}